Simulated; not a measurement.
{"formula": "Y5Mg8Cu5", "space_group": "Pmma", "property": "vacancy", "of": {"defect": "Cu vacancy", "site": ["Cu", "2e", 0.25, 0, 0.7819], "charge": 0}, "method": {"name": "r²SCAN supercell, relaxed in a fixed cell", "program": "dft", "known_error": "In 25 pure metals the vacancy's energy was 0.3 eV from the measured one on average and up to 1.1 eV off; no alloy or metallic compound was checked, and of magnetic compounds only two oxides, whose O vacancies were 0.3 and 0.9 eV too high."}, "notes": ["It is in a supercell of 108 atoms that repeats every 8.4 Å.", "In the compound the chemical potential of Cu is at most its element's, and wherever it is lower, the vacancy costs less by as much.", "An element's sites are numbered in the order in which the structure lists them."], "structure": {"cell": {"a": 26.459, "b": 3.957, "c": 7.421}, "sites": [["Y", "2e", 0.25, 0, 0.1988], ["Y", "4i", 0.106, 0, 0.0747], ["Y", "4i", 0.1496, 0, 0.5726], ["Mg", "2b", 0, 0.5, 0], ["Mg", "2f", 0.25, 0.5, 0.5407], ["Mg", "4i", 0.0238, 0, 0.7004], ["Mg", "4j", 0.0606, 0.5, 0.4044], ["Mg", "4j", 0.1905, 0.5, 0.9044], ["Cu", "2e", 0.25, 0, 0.7819], ["Cu", "4j", 0.0888, 0.5, 0.7844], ["Cu", "4j", 0.167, 0.5, 0.2825]], "relaxed_in": "r²SCAN", "starting_structure": "a calculated one from the Materials Project"}, "values": {"formation_energy_with_its_atom_put_in_its_element_eV": 0.77, "the_same_with_no_atom_moved_eV": 0.9, "element_as": "fcc Cu (space group Fm-3m)", "change_of_net_moment_muB": 0.0}, "ground_state": {"method": "r²SCAN", "program": "dft", "energy_above_hull_meV_per_atom": 1, "magnetic_order": "none"}, "notes_on_the_results": {"notes": ["Of the sites that DFT relaxed, the cheapest is Cu1.", "Relaxing moves the nearest atoms: 6 Mg by 0.09 to 0.19 Å inwards; 3 Y by 0.16 Å outwards on average.", "A learned potential (PET-OMat) gave DFT its first guesses, and found no other low minimum by pushing the atoms around this vacancy. Also relaxed: Cu2, 0.07 eV higher (its largest move is Mg's 0.17 Å); Cu3, 0.26 eV higher (its largest move is Mg's 0.10 Å). Part of that comparison is only on the relaxation's coarser k-points."]}, "run_times": {"this_property": ["The learned potential PET-OMat, relaxations of a supercell with a vacancy (107 atoms, 3 defect positions): 57 s on 16 vCPUs (AMD EPYC).", "r²SCAN relaxation in a fixed cell, 5 runs (12 k-points): from 3.5 min (107 atoms, 4 steps) to 6.9 min (107 atoms, spin-polarised, 3 steps) on 16 vCPUs, summing to 24 min.", "r²SCAN single point, 13 runs: from 30 s (36 atoms, 36 k-points) to 25 min (107 atoms, 12 k-points, spin-polarised) on 16 vCPUs (Intel Xeon), summing to 2.2 h.", "Together these used 41 vCPU-hours.", "Its runs, timed or not, include those on the perfect crystal, but not any shared ones behind its element's energy."]}}